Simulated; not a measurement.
{"formula": "MnIr0.25Rh0.75", "space_group": "Pm-3m", "property": "random alloy", "of": {"alloy": "MnIr1-xRhx", "x": 0.75}, "method": {"name": "r²SCAN on a special quasirandom cell of 64 atoms, at 0 K and without the entropy of mixing", "program": "The DFT code, and icet 4.0 for the arrangement", "known_error": "We have no test on such alloys, and in our tests on eight alloys of two metals, the mixing energy missed the measured or fitted one by 17 meV per atom on average, and by 48 in Cu–Au."}, "notes": ["In our tests on small cells of metals, the k-points left errors of up to 4 meV per atom in the mixing energy. That couldn't be checked here, and the error may be larger.", "The cell's spins were started in the antiferromagnetic order that was found for MnRh. No other start was tried, so a lower state may exist, and a real alloy's spins may be disordered. The mixing energy is taken from each end member's own lowest state, which for MnIr is antiferromagnetic.", "In our tests on metals, r²SCAN made strong magnets' moments 14% too large on average, and gave moments to many that have no magnetic order, which can also shift a mixing energy.", "The distances are means over each shared site's 8 nearest atoms.", "The formation energy is relative to antiferromagnetic δ-Mn (lower in r²SCAN than its usual form), fcc Ir and fcc Rh."], "structure": {"cell": {"a": 3.033}, "sites": [["Mn", "1a", 0, 0, 0], [{"Ir": 0.25, "Rh": 0.75}, "1b", 0.5, 0.5, 0.5]], "relaxed_in": "r²SCAN", "starting_structure": "one between the relaxed MnIr and MnRh, both begun in the structure of MnIr, which is a measured one from the Crystallography Open Database"}, "values": {"mixing_energy_meV_per_atom": 22.1, "interaction_parameter_eV_per_shared_site": 0.235, "formation_energy_eV_per_atom": -0.411, "net_spin_moment_μB_per_atom": null, "mean_sizes_of_spin_moments_in_atomic_spheres_μB": {"Mn": 3.85, "Ir": 0.1, "Rh": 0.17}, "density_g_per_cm3": 10.72, "volume_Å3_per_atom": 13.95, "volume_above_vegards_law_percent": 0.2, "mean_nearest_neighbour_distances_Å": {"Mn–Ir": 2.63, "Mn–Rh": 2.63}}, "ground_state": {"method": "r²SCAN", "program": "dft", "energy_above_hull_meV_per_atom": 22}, "notes_on_the_results": {"notes": ["MnRh relaxes far from this structure, into space group Pm-3m, and the mixing energy and Vegard's law are taken from that form.", "The cell's net moment of 0.01 μB per atom doesn't count as a value, since it depends on how this one arrangement shares the atoms between the two directions of spin.", "Spin–orbit coupling is left out, though it is strong on Ir and Rh, and can change or remove the moments, and with them the order and any gap.", "The structure is the supercell's average, in MnIr's symmetry, and the atoms lie up to 0.02 Å from its sites. A learned potential took the relaxation's first steps, and DFT finished it."]}, "run_times": {"this_property": ["r²SCAN single point, 23 runs (spin-polarised): from 5 s (2 atoms, 360 k-points) to 12 s (4 atoms, 1,458 k-points, light settings) on 4 vCPUs, summing to 3.2 min.", "r²SCAN single point (8 atoms, 800 k-points, spin-polarised, light settings): 12 s on 16 vCPUs (AMD EPYC).", "r²SCAN relaxation, 7 runs (spin-polarised): from 9 s (2 atoms, 3,168 k-points, 5 steps) to 25 s (2 atoms, 7,260 k-points, 4 steps) on 4 vCPUs, summing to 1.8 min.", "r²SCAN relaxation, 6 runs (spin-polarised): from 12 s (8 atoms, 375 k-points, 2 steps) to 22 s (8 atoms, 375 k-points, 7 steps) on 16 vCPUs (AMD EPYC), summing to 92 s.", "r²SCAN single point (2 atoms, 2,560 k-points, spin-polarised, light settings): 8 s on 4 vCPUs (AMD EPYC).", "r²SCAN single point with band energies (4 atoms, 3,744 k-points, bands at 354 k-points, spin-polarised): 6 s on 16 vCPUs (AMD EPYC).", "r²SCAN single point with density of states (4 atoms, 2,662 k-points, spin-polarised): 16 s on 4 vCPUs (AMD EPYC).", "r²SCAN+SOC single point with density of states (4 atoms, 2,662 k-points): 66 s on 16 vCPUs (AMD EPYC).", "The learned potential PET-OMat, first guess at the structure, which DFT may not use (2 atoms): 7 s on 4 vCPUs (Intel Xeon).", "r²SCAN single point, 16 runs (spin-polarised): from 5 s (2 atoms, 320 k-points) to 17 s (4 atoms, 1,458 k-points, light settings) on 4 vCPUs (AMD EPYC), summing to 2.7 min.", "r²SCAN single point, 3 runs (spin-polarised): from 13 s (8 atoms, 768 k-points, light settings) to 7.9 min (64 atoms, 120 k-points) on 16 vCPUs (AMD EPYC), summing to 9.0 min.", "r²SCAN relaxation, 4 runs (spin-polarised): from 10 s (2 atoms, 1,152 k-points, 2 steps) to 22 s (2 atoms, 3,168 k-points, 7 steps) on 4 vCPUs (AMD EPYC), summing to 63 s.", "r²SCAN relaxation, 10 runs (spin-polarised): from 10 s (4 atoms, 700 k-points, 4 steps) to 6.2 min (64 atoms, 48 k-points, 5 steps) on 16 vCPUs (AMD EPYC), summing to 9.6 min.", "r²SCAN single point with band energies (8 atoms, 2,048 k-points, bands at 213 k-points, spin-polarised): 27 s on 16 vCPUs (AMD EPYC).", "The learned potential PET-OMat, relaxations of the shaken end members, with the choice of their supercell (64 atoms): 15 s on 4 vCPUs (Intel Xeon).", "icet and the learned potential PET-OMat, search for a special quasirandom structure, and its relaxation to start DFT from (64 atoms): 17 s on 4 vCPUs (Intel Xeon).", "Together these used 6.5 vCPU-hours.", "Of these, the runs added for a random alloy's supercell (methods run: r²SCAN, a learned potential) used 6.2 vCPU-hours.", "A calculation may also rest on runs that weren't added for it.", "Its runs, timed or not, include those on its pure end members."]}}